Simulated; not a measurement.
{"series": "Core levels of the products of the adsorption of BuPO3H2 on the metals, nitrides and oxides that meet in selective deposition", "what_changes": "the surface", "about": "These values are gathered from the members' own records, and the series may have further members that aren't given here. A pair of members is compared in the methods that have both. The methods disagree on it if two put it in opposite orders, each by more than any stated margin, and it's otherwise too close to tell if one is within that margin. Signs are counted likewise. A percentage is null where the mean size is within the margin. Agreement between methods doesn't show that they're right.", "quantities": [{"quantity": "P 2p3/2 binding energy from the Fermi level, in eV", "methods_and_checks": ["Plane-wave PAW DFT in VASP 6.6.1, as the difference of total energies with and without a core hole, corrected on a surface for the hole's periodic images. Each functional takes the same structure, which r²SCAN+rVV10 in our DFT code relaxed, mostly from a learned potential's proposal. Each element's binding energies are tied to one measured line, so the functionals' agreement on their size shows little, and it's their changes between members that test them. The runs have a frozen core, and on our test molecules r²SCAN's 2p shifts of Al, Si, P and S were on average 6 to 7% larger than all-electron PySCF's, by up to 0.6 eV, and some metals' were off by as large a share or more. A small shift whose initial- and final-state parts nearly cancel can be off by a larger one. A member with unlike atoms of an element gives the sort that its note names. Unless the quantity names an element, that atom can be of another element from one member to the next, as the one that binds comes first. Outside metals each face has its own zero, its vacuum level, so a change of binding energy between faces includes that of their potentials, and spectra wouldn't show it as it stands. Members can differ in their site and coverage, and their own records have the known errors."], "members": [{"member": "Mo(110), with half a layer of O in threefold hollows (2×1)", "note": "2p3/2 of P in C4H10O3P, bonded to 3 O and C; its sort is unchecked against measurements", "r²SCAN": 133.57, "RPBE": 133.4, "PBEsol": 133.31}, {"member": "bare W(110)", "note": "2p3/2 of P in C4H10O2P, bonded to 2 O and C, and to W of the surface; its sort is unchecked against measurements", "r²SCAN": 131.82, "RPBE": 131.75, "PBEsol": 131.74}, {"member": "bare TiN(100)", "note": "2p3/2 of P in C4H10O3P, bonded to 3 O and C; its own record has a doubt; its sort is unchecked against measurements. With a hole in every cell the work function is under 2 eV, so the species probably draws too many electrons.", "r²SCAN": 133.57, "RPBE": 133.3, "PBEsol": 133.17}], "agreement": {"margin": 0.1, "all methods": {"on_each_member's_sign": {"agree": 3, "disagree": 0}, "on_each_pair's_order": {"agree": 2, "disagree": 0, "too_close_to_tell": 1}}, "RPBE against r²SCAN": {"on_each_member's_sign": {"agree": 3, "disagree": 0}, "on_each_pair's_order": {"agree": 2, "disagree": 0, "too_close_to_tell": 1}, "mean_difference": -0.17, "mean_absolute_difference_as_percent_of_the_mean_size": 0.1, "mean_absolute_difference_in_changes_between_members_as_percent_of_their_mean_size": 11.4}, "PBEsol against r²SCAN": {"on_each_member's_sign": {"agree": 3, "disagree": 0}, "on_each_pair's_order": {"agree": 2, "disagree": 0, "too_close_to_tell": 1}, "mean_difference": -0.247, "mean_absolute_difference_as_percent_of_the_mean_size": 0.2, "mean_absolute_difference_in_changes_between_members_as_percent_of_their_mean_size": 18.3}}}, {"quantity": "shift from free BuPO3H2's P bonded to 3 O and C, in eV", "methods_and_checks": ["Plane-wave PAW DFT in VASP 6.6.1, as the difference of total energies with and without a core hole, corrected on a surface for the hole's periodic images. Each functional takes the same structure, which r²SCAN+rVV10 in our DFT code relaxed, mostly from a learned potential's proposal. Each element's binding energies are tied to one measured line, so the functionals' agreement on their size shows little, and it's their changes between members that test them. The runs have a frozen core, and on our test molecules r²SCAN's 2p shifts of Al, Si, P and S were on average 6 to 7% larger than all-electron PySCF's, by up to 0.6 eV, and some metals' were off by as large a share or more. A small shift whose initial- and final-state parts nearly cancel can be off by a larger one. A member with unlike atoms of an element gives the sort that its note names. Unless the quantity names an element, that atom can be of another element from one member to the next, as the one that binds comes first. Outside metals each face has its own zero, its vacuum level, so a change of binding energy between faces includes that of their potentials, and spectra wouldn't show it as it stands. Members can differ in their site and coverage, and their own records have the known errors."], "members": [{"member": "Mo(110), with half a layer of O in threefold hollows (2×1)", "note": "2p3/2 of P in C4H10O3P, bonded to 3 O and C; counted from free BuPO3H2's P bonded to 3 O and C; its sort is unchecked against measurements", "r²SCAN": -0.59, "RPBE": -0.68, "PBEsol": -0.56}, {"member": "bare W(110)", "note": "2p3/2 of P in C4H10O2P, bonded to 2 O and C, and to W of the surface; counted from free BuPO3H2's P bonded to 3 O and C; its sort is unchecked against measurements", "r²SCAN": -2.51, "RPBE": -2.55, "PBEsol": -2.37}, {"member": "bare TiN(100)", "note": "2p3/2 of P in C4H10O3P, bonded to 3 O and C; counted from free BuPO3H2's P bonded to 3 O and C; its own record has a doubt; its sort is unchecked against measurements. With a hole in every cell the work function is under 2 eV, so the species probably draws too many electrons.", "r²SCAN": -2.98, "RPBE": -3.06, "PBEsol": -2.95}, {"member": "hydroxylated monoclinic HfO₂(-111), with 2.3 terminal OH and 2.3 bridging OH per nm²", "note": "2p3/2 of P in C4H10O3P, bonded to 3 O and C; counted from free BuPO3H2's P bonded to 3 O and C; its sort is unchecked against measurements", "r²SCAN": -0.89, "HSE06": -0.9, "PBEsol": -0.95}], "agreement": {"margin": 0.1, "all methods": {"on_each_member's_sign": {"agree": 4, "disagree": 0}, "on_each_pair's_order": {"agree": 6, "disagree": 0}}, "PBEsol against r²SCAN": {"on_each_member's_sign": {"agree": 4, "disagree": 0}, "on_each_pair's_order": {"agree": 6, "disagree": 0}, "mean_difference": 0.035, "mean_absolute_difference_as_percent_of_the_mean_size": 3.7, "mean_absolute_difference_in_changes_between_members_as_percent_of_their_mean_size": 6.8}, "RPBE against r²SCAN": {"on_each_member's_sign": {"agree": 3, "disagree": 0}, "on_each_pair's_order": {"agree": 3, "disagree": 0}, "mean_difference": -0.07, "mean_absolute_difference_as_percent_of_the_mean_size": 3.5, "mean_absolute_difference_in_changes_between_members_as_percent_of_their_mean_size": 2.1}}}, {"quantity": "O 1s binding energy from the Fermi level, in eV", "methods_and_checks": ["Plane-wave PAW DFT in VASP 6.6.1, as the difference of total energies with and without a core hole, corrected on a surface for the hole's periodic images. Each functional takes the same structure, which r²SCAN+rVV10 in our DFT code relaxed, mostly from a learned potential's proposal. Each element's binding energies are tied to one measured line, so the functionals' agreement on their size shows little, and it's their changes between members that test them. The runs have a frozen core, and on our test molecules r²SCAN's 2p shifts of Al, Si, P and S were on average 6 to 7% larger than all-electron PySCF's, by up to 0.6 eV, and some metals' were off by as large a share or more. A small shift whose initial- and final-state parts nearly cancel can be off by a larger one. A member with unlike atoms of an element gives the sort that its note names. Unless the quantity names an element, that atom can be of another element from one member to the next, as the one that binds comes first. Outside metals each face has its own zero, its vacuum level, so a change of binding energy between faces includes that of their potentials, and spectra wouldn't show it as it stands. Members can differ in their site and coverage, and their own records have the known errors."], "members": [{"member": "Mo(110), with half a layer of O in threefold hollows (2×1)", "note": "1s of O in C4H10O3P, bonded to P, and to 2 Mo of the surface; its sort is unchecked against measurements", "r²SCAN": 531.77, "RPBE": 531.72, "PBEsol": 531.88}, {"member": "bare W(110)", "note": "1s of O in OH, bonded to H, and to 2 W of the surface; its sort is unchecked against measurements", "r²SCAN": 531.38, "RPBE": 531.41, "PBEsol": 531.52}, {"member": "bare TiN(100)", "note": "1s of O in C4H10O3P, bonded to P, and to Ti of the surface; its sort is unchecked against measurements", "r²SCAN": 531.54, "RPBE": 531.39, "PBEsol": 531.48}]}, {"quantity": "shift from free BuPO3H2's O bonded to P, in eV", "methods_and_checks": ["Plane-wave PAW DFT in VASP 6.6.1, as the difference of total energies with and without a core hole, corrected on a surface for the hole's periodic images. Each functional takes the same structure, which r²SCAN+rVV10 in our DFT code relaxed, mostly from a learned potential's proposal. Each element's binding energies are tied to one measured line, so the functionals' agreement on their size shows little, and it's their changes between members that test them. The runs have a frozen core, and on our test molecules r²SCAN's 2p shifts of Al, Si, P and S were on average 6 to 7% larger than all-electron PySCF's, by up to 0.6 eV, and some metals' were off by as large a share or more. A small shift whose initial- and final-state parts nearly cancel can be off by a larger one. A member with unlike atoms of an element gives the sort that its note names. Unless the quantity names an element, that atom can be of another element from one member to the next, as the one that binds comes first. Outside metals each face has its own zero, its vacuum level, so a change of binding energy between faces includes that of their potentials, and spectra wouldn't show it as it stands. Members can differ in their site and coverage, and their own records have the known errors."], "members": [{"member": "Mo(110), with half a layer of O in threefold hollows (2×1)", "note": "1s of O in C4H10O3P, bonded to P, and to 2 Mo of the surface; counted from free BuPO3H2's O bonded to P; its sort is unchecked against measurements", "r²SCAN": 0.14, "RPBE": 0.01, "PBEsol": 0.22}, {"member": "bare W(110)", "note": "1s of O in C4H10O2P, bonded to P, and to W of the surface; counted from free BuPO3H2's O bonded to P; its sort is unchecked against measurements", "RPBE": -1.0, "PBEsol": -0.8}, {"member": "bare TiN(100)", "note": "1s of O in C4H10O3P, bonded to P, and to Ti of the surface; counted from free BuPO3H2's O bonded to P; its sort is unchecked against measurements", "r²SCAN": -2.47, "RPBE": -2.6, "PBEsol": -2.44}, {"member": "hydroxylated monoclinic HfO₂(-111), with 2.3 terminal OH and 2.3 bridging OH per nm²", "note": "1s of O in C4H10O3P, bonded to P, and to Hf of the surface; counted from free BuPO3H2's O bonded to P; its sort is unchecked against measurements", "r²SCAN": -0.38, "HSE06": -0.39, "PBEsol": -0.45}]}, {"quantity": "C 1s binding energy from the Fermi level, in eV", "methods_and_checks": ["Plane-wave PAW DFT in VASP 6.6.1, as the difference of total energies with and without a core hole, corrected on a surface for the hole's periodic images. Each functional takes the same structure, which r²SCAN+rVV10 in our DFT code relaxed, mostly from a learned potential's proposal. Each element's binding energies are tied to one measured line, so the functionals' agreement on their size shows little, and it's their changes between members that test them. The runs have a frozen core, and on our test molecules r²SCAN's 2p shifts of Al, Si, P and S were on average 6 to 7% larger than all-electron PySCF's, by up to 0.6 eV, and some metals' were off by as large a share or more. A small shift whose initial- and final-state parts nearly cancel can be off by a larger one. A member with unlike atoms of an element gives the sort that its note names. Unless the quantity names an element, that atom can be of another element from one member to the next, as the one that binds comes first. Outside metals each face has its own zero, its vacuum level, so a change of binding energy between faces includes that of their potentials, and spectra wouldn't show it as it stands. Members can differ in their site and coverage, and their own records have the known errors."], "members": [{"member": "Mo(110), with half a layer of O in threefold hollows (2×1)", "note": "1s of C in C4H10O3P, bonded to 2 H, C and P; its sort is unchecked against measurements", "r²SCAN": 285.26, "RPBE": 285.35, "PBEsol": 285.31}, {"member": "bare W(110)", "note": "1s of C in C4H10O2P, bonded to 2 H, C and P; its sort is unchecked against measurements", "r²SCAN": 284.8, "RPBE": 284.85, "PBEsol": 284.87}, {"member": "bare TiN(100)", "note": "1s of C in C4H10O3P, bonded to 2 H, C and P; its own record has a doubt; its sort is unchecked against measurements. With a hole in every cell the work function is under 2 eV, so the species probably draws too many electrons.", "r²SCAN": 285.98, "RPBE": 285.89, "PBEsol": 285.86}], "agreement": {"margin": 0.1, "all methods": {"on_each_member's_sign": {"agree": 3, "disagree": 0}, "on_each_pair's_order": {"agree": 3, "disagree": 0}}, "RPBE against r²SCAN": {"on_each_member's_sign": {"agree": 3, "disagree": 0}, "on_each_pair's_order": {"agree": 3, "disagree": 0}, "mean_difference": 0.0167, "mean_absolute_difference_as_percent_of_the_mean_size": 0.0, "mean_absolute_difference_in_changes_between_members_as_percent_of_their_mean_size": 15.3}, "PBEsol against r²SCAN": {"on_each_member's_sign": {"agree": 3, "disagree": 0}, "on_each_pair's_order": {"agree": 3, "disagree": 0}, "mean_difference": 0.0, "mean_absolute_difference_as_percent_of_the_mean_size": 0.0, "mean_absolute_difference_in_changes_between_members_as_percent_of_their_mean_size": 16.1}}}, {"quantity": "shift from free BuPO3H2's C bonded to 2 H, C and P, in eV", "methods_and_checks": ["Plane-wave PAW DFT in VASP 6.6.1, as the difference of total energies with and without a core hole, corrected on a surface for the hole's periodic images. Each functional takes the same structure, which r²SCAN+rVV10 in our DFT code relaxed, mostly from a learned potential's proposal. Each element's binding energies are tied to one measured line, so the functionals' agreement on their size shows little, and it's their changes between members that test them. The runs have a frozen core, and on our test molecules r²SCAN's 2p shifts of Al, Si, P and S were on average 6 to 7% larger than all-electron PySCF's, by up to 0.6 eV, and some metals' were off by as large a share or more. A small shift whose initial- and final-state parts nearly cancel can be off by a larger one. A member with unlike atoms of an element gives the sort that its note names. Unless the quantity names an element, that atom can be of another element from one member to the next, as the one that binds comes first. Outside metals each face has its own zero, its vacuum level, so a change of binding energy between faces includes that of their potentials, and spectra wouldn't show it as it stands. Members can differ in their site and coverage, and their own records have the known errors."], "members": [{"member": "Mo(110), with half a layer of O in threefold hollows (2×1)", "note": "1s of C in C4H10O3P, bonded to 2 H, C and P; counted from free BuPO3H2's C bonded to 2 H, C and P; its sort is unchecked against measurements", "r²SCAN": -0.49, "RPBE": -0.53, "PBEsol": -0.45}, {"member": "bare W(110)", "note": "1s of C in C4H10O2P, bonded to 2 H, C and P; counted from free BuPO3H2's C bonded to 2 H, C and P; its sort is unchecked against measurements", "r²SCAN": -1.13, "RPBE": -1.26, "PBEsol": -1.13}, {"member": "bare TiN(100)", "note": "1s of C in C4H10O3P, bonded to 2 H, C and P; counted from free BuPO3H2's C bonded to 2 H, C and P; its own record has a doubt; its sort is unchecked against measurements. With a hole in every cell the work function is under 2 eV, so the species probably draws too many electrons.", "r²SCAN": -2.16, "RPBE": -2.27, "PBEsol": -2.15}, {"member": "hydroxylated monoclinic HfO₂(-111), with 2.3 terminal OH and 2.3 bridging OH per nm²", "note": "1s of C in C4H10O3P, bonded to 2 H, C and P; counted from free BuPO3H2's C bonded to 2 H, C and P; its sort is unchecked against measurements", "r²SCAN": -0.59, "HSE06": -0.58, "PBEsol": -0.63}], "agreement": {"margin": 0.1, "all methods": {"on_each_member's_sign": {"agree": 4, "disagree": 0}, "on_each_pair's_order": {"agree": 5, "disagree": 0, "too_close_to_tell": 1}}, "PBEsol against r²SCAN": {"on_each_member's_sign": {"agree": 4, "disagree": 0}, "on_each_pair's_order": {"agree": 5, "disagree": 0, "too_close_to_tell": 1}, "mean_difference": 0.0025, "mean_absolute_difference_as_percent_of_the_mean_size": 2.1, "mean_absolute_difference_in_changes_between_members_as_percent_of_their_mean_size": 4.5}, "RPBE against r²SCAN": {"on_each_member's_sign": {"agree": 3, "disagree": 0}, "on_each_pair's_order": {"agree": 3, "disagree": 0}, "mean_difference": -0.0933, "mean_absolute_difference_as_percent_of_the_mean_size": 7.4, "mean_absolute_difference_in_changes_between_members_as_percent_of_their_mean_size": 5.4}}}, {"quantity": "shift from free BuPO3H2's O bonded to H and P, in eV", "methods_and_checks": ["Plane-wave PAW DFT in VASP 6.6.1, as the difference of total energies with and without a core hole, corrected on a surface for the hole's periodic images. Each functional takes the same structure, which r²SCAN+rVV10 in our DFT code relaxed, mostly from a learned potential's proposal. Each element's binding energies are tied to one measured line, so the functionals' agreement on their size shows little, and it's their changes between members that test them. The runs have a frozen core, and on our test molecules r²SCAN's 2p shifts of Al, Si, P and S were on average 6 to 7% larger than all-electron PySCF's, by up to 0.6 eV, and some metals' were off by as large a share or more. A small shift whose initial- and final-state parts nearly cancel can be off by a larger one. A member with unlike atoms of an element gives the sort that its note names. Unless the quantity names an element, that atom can be of another element from one member to the next, as the one that binds comes first. Outside metals each face has its own zero, its vacuum level, so a change of binding energy between faces includes that of their potentials, and spectra wouldn't show it as it stands. Members can differ in their site and coverage, and their own records have the known errors."], "members": [{"member": "Mo(110), with half a layer of O in threefold hollows (2×1)", "note": "1s of O in C4H10O3P, bonded to H and P; counted from free BuPO3H2's O bonded to H and P; its sort is unchecked against measurements", "r²SCAN": -1.0, "RPBE": -1.06, "PBEsol": -0.95}, {"member": "bare W(110)", "note": "1s of O in OH, bonded to H, and to 2 W of the surface; counted from free BuPO3H2's O bonded to H and P; its sort is unchecked against measurements", "r²SCAN": -3.19, "RPBE": -3.21, "PBEsol": -3.01}, {"member": "bare TiN(100)", "note": "1s of O in C4H10O3P, bonded to H and P; counted from free BuPO3H2's O bonded to H and P; its own record has a doubt; its sort is unchecked against measurements. With a hole in every cell the work function is under 2 eV, so the species probably draws too many electrons.", "r²SCAN": -4.26, "RPBE": -4.33, "PBEsol": -4.18}, {"member": "hydroxylated monoclinic HfO₂(-111), with 2.3 terminal OH and 2.3 bridging OH per nm²", "note": "1s of O in C4H10O3P, bonded to H and P; counted from free BuPO3H2's O bonded to H and P; its sort is unchecked against measurements", "r²SCAN": -1.67, "HSE06": -1.65, "PBEsol": -1.71}], "agreement": {"margin": 0.1, "all methods": {"on_each_member's_sign": {"agree": 4, "disagree": 0}, "on_each_pair's_order": {"agree": 6, "disagree": 0}}, "PBEsol against r²SCAN": {"on_each_member's_sign": {"agree": 4, "disagree": 0}, "on_each_pair's_order": {"agree": 6, "disagree": 0}, "mean_difference": 0.0675, "mean_absolute_difference_as_percent_of_the_mean_size": 3.5, "mean_absolute_difference_in_changes_between_members_as_percent_of_their_mean_size": 6.1}, "RPBE against r²SCAN": {"on_each_member's_sign": {"agree": 3, "disagree": 0}, "on_each_pair's_order": {"agree": 3, "disagree": 0}, "mean_difference": -0.05, "mean_absolute_difference_as_percent_of_the_mean_size": 1.8, "mean_absolute_difference_in_changes_between_members_as_percent_of_their_mean_size": 1.5}}}, {"quantity": "shift from free BuPO3H2's C bonded to 2 H and 2 C, in eV", "methods_and_checks": ["Plane-wave PAW DFT in VASP 6.6.1, as the difference of total energies with and without a core hole, corrected on a surface for the hole's periodic images. Each functional takes the same structure, which r²SCAN+rVV10 in our DFT code relaxed, mostly from a learned potential's proposal. Each element's binding energies are tied to one measured line, so the functionals' agreement on their size shows little, and it's their changes between members that test them. The runs have a frozen core, and on our test molecules r²SCAN's 2p shifts of Al, Si, P and S were on average 6 to 7% larger than all-electron PySCF's, by up to 0.6 eV, and some metals' were off by as large a share or more. A small shift whose initial- and final-state parts nearly cancel can be off by a larger one. A member with unlike atoms of an element gives the sort that its note names. Unless the quantity names an element, that atom can be of another element from one member to the next, as the one that binds comes first. Outside metals each face has its own zero, its vacuum level, so a change of binding energy between faces includes that of their potentials, and spectra wouldn't show it as it stands. Members can differ in their site and coverage, and their own records have the known errors."], "members": [{"member": "Mo(110), with half a layer of O in threefold hollows (2×1)", "note": "1s of C in C4H10O3P, bonded to 2 H and 2 C; counted from free BuPO3H2's C bonded to 2 H and 2 C (the mean of 2 such atoms, at 290.74 eV in r²SCAN, which lie from 290.71 to 290.77); its sort is unchecked against measurements", "r²SCAN": -0.59, "RPBE": -0.53, "PBEsol": -0.54}, {"member": "bare W(110)", "note": "1s of C in C4H10O2P, bonded to 2 H and 2 C; counted from free BuPO3H2's C bonded to 2 H and 2 C (the mean of 2 such atoms, at 290.74 eV in r²SCAN, which lie from 290.71 to 290.77); its sort is unchecked against measurements", "r²SCAN": -1.28, "RPBE": -1.43, "PBEsol": -1.35}, {"member": "bare TiN(100)", "note": "1s of C in C4H10O3P, bonded to 2 H and 2 C; counted from free BuPO3H2's C bonded to 2 H and 2 C (the mean of 2 such atoms, at 290.74 eV in r²SCAN, which lie from 290.71 to 290.77); its own record has a doubt; its sort is unchecked against measurements. With a hole in every cell the work function is under 2 eV, so the species probably draws too many electrons.", "r²SCAN": -1.76, "RPBE": -1.91, "PBEsol": -1.78}, {"member": "hydroxylated monoclinic HfO₂(-111), with 2.3 terminal OH and 2.3 bridging OH per nm²", "note": "1s of C in C4H10O3P, bonded to 2 H and 2 C; counted from free BuPO3H2's C bonded to 2 H and 2 C (the mean of 2 such atoms, at 290.74 eV in r²SCAN, which lie from 290.71 to 290.77); its sort is unchecked against measurements", "r²SCAN": -0.27, "HSE06": -0.26, "PBEsol": -0.31}], "agreement": {"margin": 0.1, "all methods": {"on_each_member's_sign": {"agree": 4, "disagree": 0}, "on_each_pair's_order": {"agree": 6, "disagree": 0}}, "PBEsol against r²SCAN": {"on_each_member's_sign": {"agree": 4, "disagree": 0}, "on_each_pair's_order": {"agree": 6, "disagree": 0}, "mean_difference": -0.02, "mean_absolute_difference_as_percent_of_the_mean_size": 4.6, "mean_absolute_difference_in_changes_between_members_as_percent_of_their_mean_size": 7.4}, "RPBE against r²SCAN": {"on_each_member's_sign": {"agree": 3, "disagree": 0}, "on_each_pair's_order": {"agree": 3, "disagree": 0}, "mean_difference": -0.08, "mean_absolute_difference_as_percent_of_the_mean_size": 9.9, "mean_absolute_difference_in_changes_between_members_as_percent_of_their_mean_size": 17.9}}}, {"quantity": "shift from free BuPO3H2's C bonded to 3 H and C, in eV", "methods_and_checks": ["Plane-wave PAW DFT in VASP 6.6.1, as the difference of total energies with and without a core hole, corrected on a surface for the hole's periodic images. Each functional takes the same structure, which r²SCAN+rVV10 in our DFT code relaxed, mostly from a learned potential's proposal. Each element's binding energies are tied to one measured line, so the functionals' agreement on their size shows little, and it's their changes between members that test them. The runs have a frozen core, and on our test molecules r²SCAN's 2p shifts of Al, Si, P and S were on average 6 to 7% larger than all-electron PySCF's, by up to 0.6 eV, and some metals' were off by as large a share or more. A small shift whose initial- and final-state parts nearly cancel can be off by a larger one. A member with unlike atoms of an element gives the sort that its note names. Unless the quantity names an element, that atom can be of another element from one member to the next, as the one that binds comes first. Outside metals each face has its own zero, its vacuum level, so a change of binding energy between faces includes that of their potentials, and spectra wouldn't show it as it stands. Members can differ in their site and coverage, and their own records have the known errors."], "members": [{"member": "Mo(110), with half a layer of O in threefold hollows (2×1)", "note": "1s of C in C4H10O3P, bonded to 3 H and C; counted from free BuPO3H2's C bonded to 3 H and C; its own record has a doubt; its sort is unchecked against measurements. With a hole in every cell the work function is under 2 eV, so the species probably draws too many electrons.", "r²SCAN": -0.54, "RPBE": -0.46, "PBEsol": -0.45}, {"member": "bare W(110)", "note": "1s of C in C4H10O2P, bonded to 3 H and C; counted from free BuPO3H2's C bonded to 3 H and C; its sort is unchecked against measurements", "r²SCAN": -1.1, "RPBE": -1.23, "PBEsol": -1.16}, {"member": "bare TiN(100)", "note": "1s of C in C4H10O3P, bonded to 3 H and C; counted from free BuPO3H2's C bonded to 3 H and C; its own record has a doubt; its sort is unchecked against measurements. With a hole in every cell the work function is under 2 eV, so the species probably draws too many electrons.", "r²SCAN": -1.55, "RPBE": -1.81, "PBEsol": -1.57}, {"member": "hydroxylated monoclinic HfO₂(-111), with 2.3 terminal OH and 2.3 bridging OH per nm²", "note": "1s of C in C4H10O3P, bonded to 3 H and C; counted from free BuPO3H2's C bonded to 3 H and C; its sort is unchecked against measurements", "r²SCAN": -0.26, "HSE06": -0.24, "PBEsol": -0.31}], "agreement": {"margin": 0.1, "all methods": {"on_each_member's_sign": {"agree": 4, "disagree": 0}, "on_each_pair's_order": {"agree": 6, "disagree": 0}}, "PBEsol against r²SCAN": {"on_each_member's_sign": {"agree": 4, "disagree": 0}, "on_each_pair's_order": {"agree": 6, "disagree": 0}, "mean_difference": -0.01, "mean_absolute_difference_as_percent_of_the_mean_size": 6.4, "mean_absolute_difference_in_changes_between_members_as_percent_of_their_mean_size": 10.8}, "RPBE against r²SCAN": {"on_each_member's_sign": {"agree": 3, "disagree": 0}, "on_each_pair's_order": {"agree": 3, "disagree": 0}, "mean_difference": -0.103, "mean_absolute_difference_as_percent_of_the_mean_size": 14.7, "mean_absolute_difference_in_changes_between_members_as_percent_of_their_mean_size": 33.7}}}, {"quantity": "shift from the substrate's own line, of a surface atom that the species has changed, in eV", "methods_and_checks": ["Plane-wave PAW DFT in VASP 6.6.1, as the difference of total energies with and without a core hole, corrected on a surface for the hole's periodic images. Each functional takes the same structure, which r²SCAN+rVV10 in our DFT code relaxed, mostly from a learned potential's proposal. Each element's binding energies are tied to one measured line, so the functionals' agreement on their size shows little, and it's their changes between members that test them. The runs have a frozen core, and on our test molecules r²SCAN's 2p shifts of Al, Si, P and S were on average 6 to 7% larger than all-electron PySCF's, by up to 0.6 eV, and some metals' were off by as large a share or more. A small shift whose initial- and final-state parts nearly cancel can be off by a larger one. A member with unlike atoms of an element gives the sort that its note names. Unless the quantity names an element, that atom can be of another element from one member to the next, as the one that binds comes first. Outside metals each face has its own zero, its vacuum level, so a change of binding energy between faces includes that of their potentials, and spectra wouldn't show it as it stands. Members can differ in their site and coverage, and their own records have the known errors."], "members": [{"member": "Mo(110), with half a layer of O in threefold hollows (2×1)", "note": "3d5/2 of surface Mo bonded to 10 Mo, and to O of the species; its sort is unchecked against measurements", "r²SCAN": -0.13, "RPBE": -0.15, "PBEsol": -0.14}, {"member": "bare W(110)", "note": "4f7/2 of surface W bonded to 10 W, and to O of the species; its sort is unchecked against measurements", "r²SCAN": -0.02, "RPBE": -0.03, "PBEsol": -0.02}, {"member": "bare TiN(100)", "note": "2p3/2 of surface Ti bonded to 5 N, and to O of the species; its sort is unchecked against measurements", "r²SCAN": 0.53, "RPBE": 0.46, "PBEsol": 0.45}, {"member": "hydroxylated monoclinic HfO₂(-111), with 2.3 terminal OH and 2.3 bridging OH per nm²", "note": "4f7/2 of surface Hf bonded to 6 O, and to O of the species; its sort is unchecked against measurements", "r²SCAN": 0.12, "HSE06": 0.13, "PBEsol": 0.11}], "agreement": {"margin": 0.1, "all methods": {"on_each_member's_sign": {"agree": 3, "disagree": 0, "too_close_to_tell": 1}, "on_each_pair's_order": {"agree": 6, "disagree": 0}}, "PBEsol against r²SCAN": {"on_each_member's_sign": {"agree": 3, "disagree": 0, "too_close_to_tell": 1}, "on_each_pair's_order": {"agree": 6, "disagree": 0}, "mean_difference": -0.025, "mean_absolute_difference_as_percent_of_the_mean_size": 12.5, "mean_absolute_difference_in_changes_between_members_as_percent_of_their_mean_size": 11.3}, "RPBE against r²SCAN": {"on_each_member's_sign": {"agree": 2, "disagree": 0, "too_close_to_tell": 1}, "on_each_pair's_order": {"agree": 3, "disagree": 0}, "mean_difference": -0.0333, "mean_absolute_difference_as_percent_of_the_mean_size": 14.7, "mean_absolute_difference_in_changes_between_members_as_percent_of_their_mean_size": 9.1}}}]}